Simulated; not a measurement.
{"material": "amorphous SiO₂/largely crystalline HfO₂ with an oxide layer of 50% Be and 50% Ga", "family": "dipole layers between amorphous silica and largely crystalline hafnia", "design": {"dopant": "Be", "codopant": "Ga", "share": 50}, "added_cations_1e14_per_cm2": {"Be": 3.63, "Ga": 3.63}, "method": "Learned potentials made this structure. NEP89 quenched the two films, and PET-MAD relaxed them, and then, with every mass set to 25 u, melted the middle of the stack at 5000 K, held it at 3200 K for 4.5 ps, cooled it to 1400 K in 9 ps and then to 100 K, and relaxed it. r²SCAN at 500 eV (PAW, Γ point, dipole correction) then relaxed it for up to 12 steps, towards 0.12 eV/Å. Atoms tagged 0 stayed where the potentials put them, and those tagged 2 moved as one body. The undoped stacks' and crystalline oxides' values were calculated beforehand in the DFT code, with the same PAW files. A threshold shift is the vacuum step of a blank, which is the same stack with a layer of HfO₂, less this stack's.", "check_against_measurements": "This method missed its check: for six elements, differences between mean shifts were 0.32 V off, where 0.25 was allowed and predicting no change gives 0.44. That supports a large change's direction, and not its size. The other quantities are unchecked. No measured shift was compared for Be. No measured shift was compared for Ga.", "limits": "There is no silicon channel, gate metal or fixed charge, and the layer was put at the interface by hand. The potentials have no explicit long-range electrostatics. PET-MAD's energies favour large dipoles more than r²SCAN's do, so it probably exaggerates differences between layers. The slab's free faces can set its gap. The melt's height is fixed by an assumed volume for each oxide, which the added thickness mostly repeats.", "note": "This is one small glass. Its step scatters from glass to glass by 0.6 to 1.2 V, depending on the layer, so only the mean of many is a prediction. A state's shares are as the DFT code divides it among the atoms, and another division would give other shares.", "zero_of_the_shifts": "The blank only adds HfO₂ to HfO₂, which should shift nothing, yet its vacuum step lies 0.26 ± 0.05 V from that of the stack with no layer, for an unknown cause. So the zero of these shifts is unsure by about that much, and those from the blank were mostly more negative than the measured ones.", "threshold_shift_of_all_cells_V": {"mean": 0.03, "standard_error": 0.076, "cells": 126, "mean_from_the_stack_with_no_layer": 0.293}, "r2SCAN": {"vacuum_step_hafnia_less_silica_eV": -2.737, "slab_gap_eV": 3.423, "highest_filled_state_shares": {"Si": 0.01, "O": 0.94, "Hf": 0.0, "Ga": 0.03, "Be": 0.01}, "lowest_empty_state_shares": {"Si": 0.0, "O": 0.39, "Hf": 0.61, "Ga": 0.0, "Be": 0.0}, "threshold_shift_V": 0.82, "largest_force_left_eV_per_angstrom": 0.038, "dopants": {"Be": {"effective_coordination_number": 3.07, "oxygen_bond_angstrom": 1.563, "share_of_its_oxygens_on_Si": 0.4, "share_of_its_oxygens_on_Hf": 0.4}, "Ga": {"effective_coordination_number": 3.97, "oxygen_bond_angstrom": 1.859, "share_of_its_oxygens_on_Si": 0.2, "share_of_its_oxygens_on_Hf": 0.6}}, "Si_O_Si_bridges": 43, "oxygens_on_one_Si": 10, "O_O_bonds": 0}, "structure_from_the_learned_potentials": {"cell_angstrom": [10.5, 10.5, 28.0], "elements": "Si Si O O Si O Si O O O O O Si O O O Si O O O O Si O O Si O O O O O Si O O O O O O Si O O Si O O O Si O O O O O O Si O Si O O O Si O Si Si O Si Si Si Si Si O Si O Si O O O O Hf O Hf O O Hf O O Hf Hf Hf O Hf Hf O Hf O O O O O O O O Hf Hf O O O Hf Hf O Hf O O O O O Hf O O Hf Hf O O O Hf O O O O O Hf O O O Hf Hf O O O O Hf Hf Hf O O O O Ga O O Ga O O O Be Be O Ga O Be O O Ga O Be", "tags": "111011001010100101001111001110011000111011100111001000000111101000000110222122221111121121111222212122212212221121122211112111211122212211212121111111111111111111", "positions_angstrom": [[0.822, 7.907, 10.385], [1.822, 5.032, 10.161], [9.737, 7.699, 9.906], [8.092, 8.083, 7.715], [0.228, 2.858, 9.039], [5.371, 8.056, 12.434], [3.524, 4.917, 7.74], [3.116, 3.634, 6.796], [1.618, 9.204, 9.777], [4.098, 6.416, 5.248], [4.276, 2.983, 11.361], [0.769, 2.7, 5.819], [0.902, 9.153, 13.163], [2.774, 8.664, 6.218], [2.64, 6.227, 7.381], [7.707, 1.649, 9.635], [5.498, 5.743, 5.88], [0.471, 4.372, 9.533], [1.29, 6.825, 5.292], [4.812, 10.078, 5.812], [4.104, 8.356, 10.153], [5.004, 4.436, 11.39], [1.66, 6.616, 9.978], [3.523, 0.425, 10.703], [6.309, 0.128, 6.006], [5.06, 5.32, 7.387], [2.27, 9.116, 14.13], [4.288, 5.906, 11.252], [3.136, 4.576, 9.269], [6.863, 2.955, 7.45], [2.055, 2.389, 6.775], [5.132, 1.886, 9.174], [9.401, 5.398, 16.771], [10.346, 6.828, 7.634], [1.585, 2.335, 8.333], [8.13, 5.674, 8.728], [0.909, 8.012, 12.005], [7.535, 1.519, 11.268], [6.016, 0.916, 11.465], [6.619, 6.899, 5.824], [10.286, 1.225, 11.811], [0.014, 1.887, 10.334], [6.448, 7.026, 10.26], [3.594, 10.123, 8.247], [2.75, 7.057, 5.987], [8.174, 5.394, 11.512], [6.154, 4.431, 10.2], [3.95, 0.201, 15.463], [6.418, 1.572, 5.247], [9.166, 7.465, 5.392], [7.722, 2.859, 12.054], [3.431, 10.082, 6.641], [10.021, 4.987, 5.882], [7.791, 7.989, 6.107], [2.642, 0.963, 6.277], [6.151, 4.342, 5.273], [6.517, 0.387, 7.591], [5.029, 7.359, 11.028], [2.162, 4.802, 16.681], [3.199, 9.64, 9.737], [4.701, 1.548, 10.703], [9.66, 3.036, 7.802], [7.268, 5.611, 10.154], [9.029, 7.041, 8.554], [10.364, 6.546, 6.022], [6.956, 3.012, 5.816], [6.589, 1.735, 8.477], [8.534, 3.008, 5.42], [9.867, 3.431, 6.228], [1.924, 4.552, 11.661], [2.812, 9.56, 15.586], [7.341, 9.453, 5.554], [5.896, 7.399, 22.747], [8.288, 9.148, 20.74], [3.088, 0.398, 22.694], [0.342, 3.836, 17.256], [5.567, 2.149, 20.936], [9.705, 0.395, 21.225], [5.895, 0.399, 22.747], [3.039, 9.15, 20.737], [6.657, 8.049, 13.918], [10.453, 2.399, 12.961], [9.076, 0.398, 19.022], [2.646, 2.1, 18.673], [8.102, 2.368, 18.676], [7.04, 9.148, 22.324], [2.373, 3.29, 14.052], [5.382, 3.793, 17.456], [4.454, 7.399, 21.22], [6.462, 1.873, 17.546], [2.542, 8.974, 18.609], [3.68, 8.645, 16.76], [1.593, 9.741, 16.666], [5.567, 5.648, 20.935], [3.038, 2.15, 20.738], [0.646, 0.395, 22.75], [3.038, 5.652, 20.738], [1.668, 7.228, 18.528], [8.336, 3.9, 22.699], [8.513, 5.745, 18.571], [1.792, 5.646, 22.325], [5.895, 3.9, 22.749], [0.316, 9.147, 20.937], [0.8, 0.065, 12.33], [7.041, 5.648, 22.325], [1.791, 2.146, 22.325], [4.582, 5.666, 17.492], [7.04, 2.148, 22.325], [0.646, 3.897, 22.753], [3.087, 3.898, 22.693], [5.049, 4.037, 15.439], [4.167, 7.588, 19.101], [8.288, 2.15, 20.741], [5.365, 7.52, 17.312], [10.396, 3.53, 15.247], [3.088, 7.399, 22.696], [9.704, 7.396, 21.225], [4.455, 3.9, 21.221], [7.111, 7.14, 18.246], [9.525, 3.96, 19.094], [5.842, 7.175, 15.46], [2.82, 5.604, 18.583], [0.316, 5.646, 20.938], [4.21, 3.742, 19.12], [1.372, 2.09, 17.086], [9.447, 7.472, 19.115], [0.315, 2.147, 20.94], [5.08, 0.47, 17.101], [4.076, 0.374, 18.832], [1.449, 0.307, 18.939], [0.648, 7.396, 22.75], [1.792, 9.145, 22.324], [9.704, 3.896, 21.226], [7.303, 9.754, 14.652], [8.337, 7.399, 22.7], [8.337, 0.397, 22.698], [6.319, 9.476, 17.688], [8.176, 8.995, 18.547], [4.455, 0.4, 21.222], [0.057, 0.512, 17.331], [5.566, 9.149, 20.934], [7.098, 4.208, 18.402], [8.288, 5.651, 20.74], [3.909, 2.368, 17.006], [3.178, 3.695, 15.527], [10.171, 8.806, 14.1], [8.784, 0.571, 11.781], [9.189, 4.941, 14.92], [10.114, 0.831, 15.253], [8.188, 6.977, 13.572], [9.389, 2.257, 17.275], [6.042, 4.402, 14.322], [7.442, 4.205, 12.628], [7.591, 4.34, 14.336], [9.048, 9.838, 15.018], [9.21, 9.426, 16.91], [9.011, 6.13, 12.624], [10.169, 5.363, 13.386], [1.64, 3.909, 18.948], [1.007, 4.047, 13.112], [5.808, 4.561, 12.804], [10.314, 2.158, 14.524]]}, "structure_after_r2SCAN": {"cell_angstrom": [10.5, 10.5, 28.0], "elements": "Si Si O O Si O Si O O O O O Si O O O Si O O O O Si O O Si O O O O O Si O O O O O O Si O O Si O O O Si O O O O O O Si O Si O O O Si O Si Si O Si Si Si Si Si O Si O Si O O O O Hf O Hf O O Hf O O Hf Hf Hf O Hf Hf O Hf O O O O O O O O Hf Hf O O O Hf Hf O Hf O O O O O Hf O O Hf Hf O O O Hf O O O O O Hf O O O Hf Hf O O O O Hf Hf Hf O O O O Ga O O Ga O O O Be Be O Ga O Be O O Ga O Be", "tags": "111011001010100101001111001110011000111011100111001000000111101000000110222122221111121121111222212122212212221121122211112111211122212211212121111111111111111111", "positions_angstrom": [[0.771, 7.989, 10.367], [1.802, 5.116, 10.123], [9.691, 7.718, 9.918], [8.092, 8.083, 7.715], [0.234, 2.904, 9.014], [5.431, 8.092, 12.299], [3.524, 4.917, 7.74], [3.116, 3.634, 6.796], [1.529, 9.287, 9.724], [4.098, 6.416, 5.248], [4.15, 3.02, 11.274], [0.769, 2.7, 5.819], [0.794, 9.349, 13.102], [2.774, 8.664, 6.218], [2.64, 6.227, 7.381], [7.674, 1.658, 9.658], [5.498, 5.743, 5.88], [0.477, 4.432, 9.477], [1.29, 6.825, 5.292], [4.812, 10.078, 5.812], [3.975, 8.412, 10.16], [4.864, 4.478, 11.284], [1.622, 6.701, 9.984], [3.445, 0.477, 10.68], [6.309, 0.128, 6.006], [5.06, 5.32, 7.387], [2.146, 9.352, 14.077], [4.212, 5.982, 11.202], [3.132, 4.627, 9.276], [6.863, 2.955, 7.45], [2.055, 2.389, 6.775], [5.116, 1.892, 9.149], [9.092, 5.836, 16.627], [10.346, 6.828, 7.634], [1.585, 2.335, 8.333], [8.13, 5.674, 8.728], [0.84, 8.178, 11.983], [7.448, 1.604, 11.282], [5.932, 1.004, 11.486], [6.619, 6.899, 5.824], [10.184, 1.389, 11.792], [-0.058, 1.969, 10.305], [6.298, 7.07, 10.035], [3.594, 10.123, 8.247], [2.75, 7.057, 5.987], [7.935, 5.564, 11.491], [6.04, 4.467, 10.121], [3.676, 0.681, 15.329], [6.418, 1.572, 5.247], [9.166, 7.465, 5.392], [7.634, 2.983, 12.001], [3.431, 10.082, 6.641], [10.021, 4.987, 5.882], [7.791, 7.989, 6.107], [2.642, 0.963, 6.277], [6.151, 4.342, 5.273], [6.517, 0.387, 7.591], [4.96, 7.407, 10.92], [1.866, 5.201, 16.535], [3.114, 9.702, 9.716], [4.63, 1.589, 10.666], [9.66, 3.036, 7.802], [7.134, 5.663, 10.053], [9.029, 7.041, 8.554], [10.364, 6.546, 6.022], [6.956, 3.012, 5.816], [6.589, 1.735, 8.477], [8.534, 3.008, 5.42], [9.867, 3.431, 6.228], [1.917, 4.634, 11.622], [2.578, 10.006, 15.476], [7.341, 9.453, 5.554], [5.486, 7.852, 22.614], [7.879, 9.601, 20.607], [2.679, 0.852, 22.561], [0.002, 4.271, 17.078], [5.158, 2.602, 20.803], [9.296, 0.848, 21.092], [5.486, 0.852, 22.614], [2.629, 9.603, 20.604], [6.587, 8.192, 13.845], [10.289, 2.623, 12.872], [8.723, 0.842, 18.898], [2.271, 2.547, 18.55], [7.769, 2.816, 18.53], [6.63, 9.601, 22.191], [2.074, 3.451, 14.053], [5.05, 4.244, 17.364], [4.044, 7.852, 21.087], [6.102, 2.313, 17.487], [2.204, 9.427, 18.469], [3.445, 9.163, 16.68], [1.336, 10.216, 16.527], [5.158, 6.101, 20.802], [2.628, 2.603, 20.605], [0.237, 0.849, 22.617], [2.628, 6.105, 20.605], [1.336, 7.684, 18.339], [7.927, 4.353, 22.566], [8.204, 6.187, 18.413], [1.382, 6.099, 22.192], [5.486, 4.353, 22.616], [-0.093, 9.6, 20.804], [0.732, 0.265, 12.302], [6.631, 6.101, 22.192], [1.382, 2.6, 22.192], [4.248, 6.114, 17.367], [6.631, 2.601, 22.192], [0.236, 4.35, 22.62], [2.677, 4.352, 22.56], [4.782, 4.39, 15.35], [3.812, 8.033, 18.98], [7.878, 2.603, 20.608], [5.059, 7.955, 17.21], [10.075, 3.912, 15.122], [2.678, 7.852, 22.563], [9.294, 7.85, 21.092], [4.045, 4.353, 21.088], [6.795, 7.583, 18.124], [9.171, 4.401, 18.965], [5.602, 7.568, 15.391], [2.47, 6.045, 18.422], [-0.094, 6.1, 20.805], [3.839, 4.209, 19.002], [1.032, 2.517, 16.961], [9.108, 7.914, 18.998], [-0.094, 2.6, 20.807], [4.738, 0.908, 17.015], [3.719, 0.815, 18.74], [1.085, 0.741, 18.821], [0.238, 7.85, 22.617], [1.383, 9.598, 22.191], [9.294, 4.349, 21.093], [7.178, 9.951, 14.407], [7.928, 7.852, 22.567], [7.928, 0.85, 22.565], [6.01, 9.928, 17.57], [7.851, 9.438, 18.404], [4.046, 0.853, 21.089], [-0.276, 0.942, 17.199], [5.157, 9.603, 20.801], [6.777, 4.671, 18.239], [7.878, 6.104, 20.607], [3.572, 2.791, 16.927], [2.9, 4.029, 15.443], [10.05, 9.052, 14.045], [8.703, 0.686, 11.84], [8.909, 5.396, 14.717], [9.816, 1.199, 15.139], [8.138, 7.009, 13.703], [9.053, 2.676, 17.14], [5.837, 4.52, 14.229], [7.256, 4.296, 12.595], [7.381, 4.485, 14.278], [8.892, 10.14, 14.849], [8.927, 9.813, 16.788], [8.868, 6.292, 12.488], [10.049, 5.574, 13.172], [1.275, 4.364, 18.803], [0.84, 4.252, 12.988], [5.625, 4.565, 12.721], [10.025, 2.527, 14.416]]}, "run_times": ["melt and quench of 2 cells with the learned potential PET-MAD, 64 runs (162 atoms): 2,162 to 5,181 s each on 4 vCPUs (AMD EPYC, Intel Xeon).", "r²SCAN relaxation, 127 runs (162 atoms): 99 to 544 s each on 16 vCPUs (AMD EPYC, Intel Xeon).", "HSE06 single point, 4 runs (162 atoms): 390 to 727 s each on 16 vCPUs (AMD EPYC, Intel Xeon)."]}